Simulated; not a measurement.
{"formula": "SrIn2Se4", "space_group": "Fddd", "property": "surface energy and band edges", "of": {"face": "(0 1 0)", "terminations": ["half a plane of Sr, with Se at 0.79 Å, In2Se2 at 2.77 Å, Se at 4.75 Å and Sr at 5.51 Å beneath it as cut", "half a plane of Sr, with Se at 0.79 Å, In2Se2 at 2.77 Å, Se at 4.75 Å and Sr at 5.51 Å beneath it as cut"]}, "method": {"name": "r²SCAN+rVV10 on a slab, with HSE06 for the band edges that are marked so", "program": "dft", "known_error": "In our tests on ten faces, ionisation energies were on average 0.4 eV off in HSE06 and 0.8 in r²SCAN, and up to 1.1 and 1.7 too low (MgO), and seven faces' affinities 0.3 and 0.4 eV off on average, and up to 0.9 and 1.2; the surface energy is untested."}, "notes": ["The band edges are the crystal's own, and leave out the face's states in the gap, which either side may hold.", "The cut leaves half of one plane on each side, and a face that ends in a whole plane can have very different values.", "The cut breaks 10.7 Sr–Se (3.21 to 3.32 Å) bonds per nm², for the two new faces together.", "The slab's two sides end in the same planes, but their atoms may lie differently, so its energy and stress are their means, and any pair of numbers has one for each.", "The slab is bare and stoichiometric. A learned potential (PET-OMat) chose its cut and starting positions, from which r²SCAN+rVV10 relaxed it, with its middle held. A reconstruction may have been missed.", "The remaining notes are on the crystal's structure and ground state.", "The gap in r²SCAN+rVV10 is typically 20 to 30% too narrow, by our tests."], "structure": {"origin_choice": 2, "cell": {"a": 13.551, "b": 21.907, "c": 21.977}, "sites": [["Sr", "8a", 0.125, 0.125, 0.125], ["Sr", "8b", 0.125, 0.125, 0.625], ["Sr", "16f", 0.125, 0.3722, 0.125], ["In", "32h", 0.0883, 0.0001, 0.9458], ["In", "32h", 0.1248, 0.2506, 0.4888], ["Se", "32h", 0.0014, 0.0901, 0.4999], ["Se", "32h", 0.0012, 0.3409, 0.2498], ["Se", "32h", 0.0094, 0.0014, 0.1577], ["Se", "32h", 0.0178, 0.2514, 0.5889]], "relaxed_in": "r²SCAN+rVV10", "starting_structure": "a calculated one from the Materials Project", "slab": {"atoms": 112, "thickness_A": 21.9, "surface_cell": {"a": 12.91, "b": 12.91, "gamma": 116.7}}}, "values": {"mean_surface_energy_J_per_m2": 0.57, "ionisation_energy_eV": [4.67, 4.71], "electron_affinity_eV": [2.53, 2.57], "ionisation_energy_hse06_eV": [4.92, 4.95], "electron_affinity_hse06_eV": [2.37, 2.4], "filled_surface_states_above_valence_top_eV": 0.44, "mean_tensile_surface_stress_averaged_over_directions_N_per_m": -0.2, "outer_atoms_move_out_from_slab_middle_A": [{"Sr": -0.56}, {"Sr": -0.58}]}, "ground_state": {"method": "r²SCAN+rVV10", "program": "dft", "energy_above_hull_meV_per_atom": 0, "magnetic_order": "none"}, "notes_on_the_results": {"notes": ["Another cut of this face gives 0.52 J/m², as the mean of its two sides.", "Another cut of this face gives 0.55 J/m², as the mean of its two sides."]}, "run_times": {"this_property": ["The learned potential PET-OMat, first guess at the structure, which DFT may not use (56 atoms): 14 s on 4 vCPUs (Intel Xeon).", "The learned potential PET-OMat, screening and relaxations of candidate slabs, 4 runs: from 75 s (at most 128 atoms, 1 face) to 10 min (at most 128 atoms, 9 faces) on 16 vCPUs (AMD EPYC), summing to 25 min.", "r²SCAN+rVV10 single point, 28 runs: from 9 s (56 atoms, 1 k-point, cell with vacuum) to 5.7 min (112 atoms, 25 k-points, cell with vacuum) on 16 vCPUs, summing to 40 min.", "r²SCAN+rVV10 single point (168 atoms, 16 k-points, cell with vacuum): 18 min on 32 vCPUs (Intel Xeon).", "r²SCAN+rVV10 relaxation in a fixed cell, 10 runs (4 k-points, cell with vacuum): from 52 s (56 atoms, 5 steps) to 4.8 min (168 atoms, 7 steps) on 16 vCPUs, summing to 23 min.", "r²SCAN+rVV10 single point with band energies, 7 runs: from 14 s (56 atoms, 4 k-points, bands at 1 k-point) to 15 min (112 atoms, 4 k-points, bands at 14 k-points, cell with vacuum) on 16 vCPUs, summing to 45 min.", "HSE06 single point with band energies (56 atoms, 4 k-points, bands at 2 k-points): 63 s on 32 vCPUs (AMD EPYC).", "HSE06 single point, 5 runs (1 k-point, cell with vacuum): from 46 s (56 atoms) to 2.8 min (112 atoms) on 16 vCPUs (AMD EPYC), summing to 6.3 min.", "Together these used 47 vCPU-hours.", "These runs were for 7 cuts of its faces together."]}}